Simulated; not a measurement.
{"formula": "MnRuAs", "space_group": "P-62m", "property": "magnetocrystalline anisotropy and orbital moments", "method": {"name": "r²SCAN with spin–orbit coupling, in the projected form, by second variation, summed by tetrahedra, without the spins' canting", "program": "dft", "known_error": "On 20 ferromagnetic metals in our tests, given their measured structures and orders, it had the measured easy direction for 16 and the anisotropy constant within a factor of two for 10, but another order can reverse its sign. r²SCAN has no unique form for spins that can tilt. On 60 random magnets with small cells, in the DFT code but with smearing, older PAW data and coarser k-meshes, the spin–orbit part in its multicollinear form, which we trust less, differed from the projected form's by a median of 21%, and had the other sign for 6."}, "notes": ["The anisotropy is for 0 K, and includes the dipolar energy. We haven't tested the orbital moments against measurements.", "An element's sites are numbered as they come in the structure.", "The remaining notes are on the crystal's structure and ground state.", "r²SCAN can give a metal moments that are too large, or that the real one lacks, and can choose the wrong order.", "r²SCAN's large moments on Mn made several metals' volumes over 5% too large in our tests."], "caution": "The crystal's structure or ground state is in some doubt; see the notes after the results.", "structure": {"cell": {"a": 6.517, "c": 3.611}, "sites": [["Mn", "3f", 0.4032, 0, 0], ["Ru", "3g", 0.743, 0, 0.5], ["As", "1a", 0, 0, 0], ["As", "2d", "1/3", "2/3", 0.5]], "relaxed_in": "r²SCAN", "starting_structure": "a measured one from the Crystallography Open Database"}, "values": {"anisotropy_constant_MJ_per_m3": -0.7, "anisotropy_energy_meV_per_magnetic_atom": -0.19, "easy_plane_at_right_angles_to": "c", "direction_is_clear_of_the_k_point_error": true, "field_that_turns_it_out_of_the_plane_T": 1.6, "spin_magnetisation_T": 1.08, "orbital_moments_μB": {"spins along c": {"Mn": 0.021, "Ru": 0.007, "As2": 0.004}, "spins along a": {"Mn": 0.024, "Ru": 0.002, "As2": 0.005}}}, "measured": ["Measured: net moment 1.32 μB/atom (from the saturation magnetisation).", "Measured: saturation moment per atom 1.3 μB (Fe2P type)."], "ground_state": {"method": "r²SCAN", "program": "dft", "energy_above_hull_meV_per_atom": 0, "magnetic_order": "ferromagnetic"}, "notes_on_the_results": {"notes": ["Spin–orbit coupling is added to the collinear state by second variation. In r²SCAN the spin moments within atomic spheres are Mn 3.91, Ru 0.21, As2 −0.11 μB.", "The spins lie in the plane at right angles to c. Along c they cost 0.194 meV per magnetic atom more, so K = −0.70 MJ/m³, to within about 0.04 from the k-points and how they are summed.", "In meV per magnetic atom, the energy along a less that along c is made of −0.190 from spin–orbit coupling in second variation with smearing, +0.000 from removing the smearing and −0.005 from the dipolar fields between the atoms (without a sample's shape). Half the change in each element's spin–orbit energy is Mn −0.014, Ru −0.160, As −0.022. That splits what two elements cause together equally between them, and would add up to the first part if second order were exact.", "Orbital moments are means over a site's atoms, projected on orthogonalised (Löwdin) atomic orbitals, in second variation, and positive where parallel to the atom's spin.", "As a magnet it has no easy axis, and so no magnetic hardness.", "The dipolar part is summed over the spin density of the run without spin–orbit coupling. It leaves out each atom's field on itself, taking an atom to be all the points that lie nearest to it.", "In its projected form, r²SCAN sees the spin density only along the direction that is being tested, so a tilt of the spins away from that direction has no exchange field. Symmetry lets the spins cant when they lie along some of these directions. The projected form leaves out the energy of that canting, which can exceed the whole anisotropy, and reverse its sign.", "The finest k-mesh has 2,880 points. The directions' energies are summed on it by tetrahedra, which have no smearing but converge more slowly with the k-mesh. The density, the spin and orbital moments and the elements' shares have a Gaussian smearing of 0.1 eV. The PAW data and the cutoff, of 528 eV, are the defaults of the DFT code.", "The remaining notes are on the crystal's structure and ground state.", "Learned potentials relaxed some other structures of this formula and put them higher, and DFT didn't calculate them, so one may still be lower."]}, "run_times": {"this_property": ["r²SCAN single point (9 atoms, 360 k-points, spin-polarised): 85 s on 4 vCPUs (Intel Xeon).", "NumPy and SciPy, dipolar sum over the spin density: 11 s on 4 vCPUs (Intel Xeon).", "r²SCAN single point with force-theorem magnetic anisotropy, continued from the converged state (9 atoms, 360 k-points, 2,880-point k-mesh for the non-self-consistent bands, spin-polarised): 13 min on 4 vCPUs (Intel Xeon).", "Together these used 57 vCPU-minutes."]}}